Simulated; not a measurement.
{"material": "amorphous Be₀.₆La₀.₄O₁.₀₃N₀.₁₁ on GaN", "family": "amorphous insulators on GaN and silicon carbide", "design": {"channel": "GaN", "host": "Be", "guest": "La", "share": 0.4, "nitrogen": 0.1}, "what": "one cell of amorphous Be₀.₆La₀.₄O₁.₀₃N₀.₁₁", "formula": "Be33La22N6O57", "method": "Quenched from the melt with the learned potential PET-MAD, which also gave the vibrations, and relaxed with its cell in r²SCAN (our DFT code). The gap with vibrations is from one snapshot, so its difference from the gap at rest is noisy. A gap is at Γ. It passes over one filled level for every 20 anions, and up to as many empty ones that are spread over fewer than ten atoms. The optical permittivity is from r²SCAN in VASP.", "check_against_measurements": {"summary": "Barriers for holes were compared with 18 photoemission values from three groups, mostly of simple oxides on GaN. A change of insulator within one group's values was 0.63 eV off, against 1.03 eV for predicting no change, but among the metal oxides alone it was hardly better than predicting no change. Barriers for electrons failed the same check (1.6 eV off, no better than no change), and oxynitrides, the interface's own dipole and the other properties are unchecked.", "properties": {"barrier for holes": {"bar": "missed, with an error in a change of 0.63 eV, where 0.5 was allowed and predicting no change gives 1.03", "least_change_taken_as_resolved": "0.65 eV"}}, "failed": {"barrier for electrons": "an error in a change of 1.63 eV, against a bar of 0.50 and 1.60 for predicting no change"}}, "known_limit": "Against 12 measured cases on GaN and SiC, ten of this method's conduction edges were within about 0.8 eV, as often high as low. MgO's was about 3 eV too low, and that of an oxide of Al and Ti 1.5 eV too high. So a change in the barrier for electrons between insulators was no better than predicting none.", "caveats": ["By our own rule, a cell is partly crystallised if its cations' strongest Bragg peak is over half a perfect crystal's. Glassy ones have 0.15 to 0.4 of it, and some lie between.", "The hybrid's gaps of these glasses can miss those of real films by about 2 eV either way. Silica's is 9.9 eV against a measured 8.9 (Afanas'ev and Stesmans, 2000), and MgO's barriers on GaN are 2.3 eV for holes and 0.1 for electrons, against a measured 1.2 and 2.8 (Supardan and colleagues, 2019)."], "quench_ps": 15.0, "partly_crystallised": false, "density_g_cm3": 4.862, "optical_permittivity_zz": 3.81, "gap_ev": {"r2scan": 3.586, "hse06": 4.561, "dielectric_dependent_pbe0": 5.411, "dielectric_dependent_pbe0_with_vibrations": 5.188}, "cations": {"Be": {"anions_around": 3.364, "median_bond_angstrom": 1.594}, "La": {"anions_around": 7.182, "median_bond_angstrom": 2.527}}, "largest_force_left_ev_angstrom": 0.035, "structure_from_learned_potential": {"lattice_angstrom": [[11.462, 0.0, 0.0], [0.0, 11.462, 0.0], [0.0, 0.0, 11.462]], "sites_fractional": [["O", 0.4653, 0.1171, 0.3313], ["O", 0.5481, 0.6241, 0.0966], ["O", 0.8954, 0.0042, 0.7759], ["O", 0.1603, 0.6931, 0.8127], ["O", 0.9854, 0.802, 0.7093], ["O", 0.7214, 0.831, 0.8659], ["La", 0.9539, 0.5815, 0.7791], ["La", 0.6464, 0.3248, 0.9453], ["La", 0.8281, 0.2085, 0.7134], ["La", 0.333, 0.8435, 0.8017], ["O", 0.0142, 0.5073, 0.3882], ["N", 0.8558, 0.6889, 0.3652], ["O", 0.9353, 0.4454, 0.0471], ["O", 0.0732, 0.4532, 0.8699], ["Be", 0.1715, 0.6816, 0.2209], ["O", 0.0969, 0.566, 0.6172], ["Be", 0.6595, 0.6835, 0.1517], ["Be", 0.3071, 0.8312, 0.5161], ["La", 0.9209, 0.7687, 0.1592], ["La", 0.0637, 0.7099, 0.4527], ["O", 0.2773, 0.1251, 0.6566], ["La", 0.7725, 0.8726, 0.6707], ["La", 0.4209, 0.0922, 0.0574], ["Be", 0.5209, 0.4966, 0.3659], ["Be", 0.53, 0.487, 0.1274], ["La", 0.5104, 0.1144, 0.7472], ["Be", 0.8244, 0.7997, 0.4408], ["O", 0.6662, 0.0215, 0.3085], ["O", 0.186, 0.3931, 0.2818], ["Be", 0.2933, 0.2648, 0.6463], ["Be", 0.2243, 0.619, 0.6363], ["Be", 0.018, 0.5555, 0.0601], ["La", 0.0001, 0.3323, 0.2202], ["O", 0.9601, 0.1378, 0.1564], ["La", 0.3633, 0.2952, 0.3495], ["La", 0.1215, 0.1694, 0.8289], ["Be", 0.1189, 0.7655, 0.7074], ["O", 0.4537, 0.4724, 0.2495], ["N", 0.2183, 0.7653, 0.6059], ["O", 0.6899, 0.1462, 0.8652], ["La", 0.0581, 0.3712, 0.5521], ["O", 0.0689, 0.0787, 0.3799], ["Be", 0.3266, 0.0221, 0.5865], ["N", 0.1653, 0.0736, 0.0245], ["O", 0.2845, 0.2028, 0.1748], ["Be", 0.1864, 0.1975, 0.0816], ["La", 0.8726, 0.0683, 0.3308], ["O", 0.0152, 0.1826, 0.6357], ["O", 0.987, 0.9439, 0.0066], ["Be", 0.5934, 0.1372, 0.2808], ["Be", 0.9972, 0.9171, 0.7867], ["Be", 0.0298, 0.0605, 0.071], ["Be", 0.6906, 0.9096, 0.2325], ["O", 0.692, 0.7955, 0.4871], ["O", 0.7038, 0.5943, 0.6883], ["O", 0.1242, 0.3106, 0.0378], ["O", 0.1248, 0.955, 0.8089], ["Be", 0.3905, 0.545, 0.786], ["O", 0.4485, 0.6775, 0.7931], ["O", 0.2763, 0.6767, 0.1251], ["Be", 0.3685, 0.4198, 0.5739], ["Be", 0.7798, 0.3292, 0.3588], ["O", 0.5077, 0.46, 0.8111], ["O", 0.658, 0.4148, 0.143], ["O", 0.9084, 0.8986, 0.4788], ["La", 0.7908, 0.9982, 0.9643], ["Be", 0.5331, 0.3736, 0.7107], ["Be", 0.1241, 0.7244, 0.936], ["La", 0.2195, 0.9974, 0.2759], ["O", 0.4448, 0.9869, 0.8921], ["O", 0.3059, 0.4712, 0.8803], ["O", 0.4622, 0.4558, 0.4776], ["O", 0.5948, 0.1871, 0.1355], ["La", 0.0854, 0.0098, 0.5609], ["O", 0.6046, 0.5979, 0.381], ["Be", 0.6362, 0.2961, 0.2003], ["O", 0.083, 0.5684, 0.1755], ["Be", 0.0075, 0.3595, 0.9512], ["O", 0.8027, 0.9337, 0.1623], ["O", 0.3563, 0.8912, 0.1546], ["La", 0.5298, 0.635, 0.5754], ["O", 0.43, 0.9541, 0.6439], ["O", 0.6696, 0.0375, 0.6155], ["O", 0.4623, 0.4169, 0.0318], ["La", 0.2745, 0.4641, 0.0954], ["O", 0.4311, 0.3091, 0.6539], ["Be", 0.42, 0.3861, 0.9025], ["O", 0.1089, 0.8055, 0.2524], ["O", 0.665, 0.2646, 0.3264], ["Be", 0.1944, 0.4274, 0.8187], ["O", 0.8904, 0.2641, 0.3947], ["Be", 0.6907, 0.7071, 0.3606], ["O", 0.2004, 0.3275, 0.7317], ["O", 0.9408, 0.2558, 0.8835], ["N", 0.7802, 0.6154, 0.1148], ["N", 0.6344, 0.7855, 0.2476], ["O", 0.0114, 0.6672, 0.9853], ["O", 0.2643, 0.3342, 0.5215], ["O", 0.6646, 0.3491, 0.7015], ["Be", 0.8874, 0.5533, 0.357], ["Be", 0.125, 0.949, 0.9605], ["Be", 0.134, 0.5166, 0.3116], ["Be", 0.7453, 0.4623, 0.6867], ["O", 0.4241, 0.7747, 0.4642], ["Be", 0.2766, 0.8067, 0.0879], ["O", 0.7677, 0.4979, 0.9009], ["N", 0.2746, 0.9647, 0.4701], ["La", 0.6269, 0.6484, 0.8922], ["O", 0.3372, 0.5381, 0.6514], ["O", 0.1966, 0.8309, 0.9845], ["La", 0.437, 0.7119, 0.2605], ["La", 0.5383, 0.9553, 0.456], ["Be", 0.7473, 0.5034, 0.1963], ["O", 0.2134, 0.624, 0.3422], ["O", 0.8761, 0.4245, 0.6631], ["Be", 0.8236, 0.5227, 0.0189], ["O", 0.4478, 0.2448, 0.8997], ["O", 0.8116, 0.4521, 0.3027]]}, "structure_after_r2scan": {"lattice_angstrom": [[11.237, -0.048, 0.138], [-0.048, 11.075, 0.073], [0.138, 0.073, 11.938]], "sites_fractional": [["O", 0.4543, 0.1047, 0.3192], ["O", 0.5523, 0.6438, 0.0999], ["O", 0.9074, 0.9969, 0.7713], ["O", 0.1488, 0.6846, 0.8211], ["O", 0.9882, 0.7873, 0.7028], ["O", 0.7151, 0.8429, 0.864], ["La", 0.949, 0.5691, 0.8044], ["La", 0.6545, 0.3203, 0.9487], ["La", 0.7853, 0.2201, 0.6346], ["La", 0.3207, 0.8358, 0.7913], ["O", 0.0139, 0.5046, 0.4023], ["N", 0.8567, 0.6911, 0.3689], ["O", 0.9253, 0.443, 0.0633], ["O", 0.0601, 0.4072, 0.8717], ["Be", 0.1669, 0.6835, 0.2273], ["O", 0.1052, 0.5717, 0.6352], ["Be", 0.6645, 0.6994, 0.1556], ["Be", 0.317, 0.822, 0.5193], ["La", 0.9228, 0.7892, 0.1559], ["La", 0.0674, 0.7182, 0.4547], ["O", 0.2722, 0.1107, 0.65], ["La", 0.7753, 0.8597, 0.678], ["La", 0.4116, 0.0825, 0.0484], ["Be", 0.525, 0.4895, 0.3537], ["Be", 0.5362, 0.5, 0.121], ["La", 0.5011, 0.1068, 0.7483], ["Be", 0.8245, 0.7978, 0.4485], ["O", 0.6751, 0.0395, 0.3048], ["O", 0.1846, 0.3908, 0.291], ["Be", 0.2918, 0.2533, 0.6459], ["Be", 0.244, 0.6084, 0.6258], ["Be", 0.0044, 0.5567, 0.0868], ["La", 0.0038, 0.3235, 0.2376], ["O", 0.0137, 0.109, 0.1887], ["La", 0.3624, 0.2924, 0.3474], ["La", 0.0771, 0.169, 0.8289], ["Be", 0.1163, 0.7179, 0.6965], ["O", 0.4549, 0.4753, 0.2395], ["N", 0.2305, 0.7548, 0.6109], ["O", 0.6918, 0.1736, 0.8182], ["La", 0.0661, 0.3753, 0.5639], ["O", 0.0732, 0.1162, 0.4055], ["Be", 0.3281, 0.0125, 0.5775], ["N", 0.1779, 0.0836, 0.0092], ["O", 0.2929, 0.2189, 0.162], ["Be", 0.1894, 0.2036, 0.0794], ["La", 0.8819, 0.0577, 0.3412], ["O", 0.9907, 0.1937, 0.639], ["O", 0.9942, 0.9487, 0.0065], ["Be", 0.5837, 0.141, 0.2711], ["Be", 0.0065, 0.9014, 0.7784], ["Be", 0.0459, 0.0599, 0.0719], ["Be", 0.6902, 0.9287, 0.2229], ["O", 0.6924, 0.7929, 0.494], ["O", 0.7262, 0.6289, 0.6962], ["O", 0.1147, 0.3201, 0.0643], ["O", 0.1273, 0.9516, 0.8131], ["Be", 0.3955, 0.534, 0.7798], ["O", 0.4458, 0.6694, 0.7915], ["O", 0.2722, 0.6747, 0.1328], ["Be", 0.3774, 0.4072, 0.5651], ["Be", 0.7514, 0.3289, 0.3601], ["O", 0.5172, 0.4466, 0.8051], ["O", 0.6645, 0.426, 0.1378], ["O", 0.9141, 0.8995, 0.4821], ["La", 0.8035, 0.0224, 0.9483], ["Be", 0.5366, 0.3795, 0.6942], ["Be", 0.1251, 0.7204, 0.9412], ["La", 0.2176, 0.0088, 0.2848], ["O", 0.4427, 0.975, 0.8858], ["O", 0.3051, 0.4601, 0.8764], ["O", 0.4592, 0.4492, 0.4613], ["O", 0.595, 0.1905, 0.1303], ["La", 0.0862, 0.0184, 0.5697], ["O", 0.6137, 0.5918, 0.3689], ["Be", 0.6244, 0.3068, 0.1922], ["O", 0.0733, 0.568, 0.1947], ["Be", 0.9967, 0.345, 0.9843], ["O", 0.793, 0.9539, 0.1393], ["O", 0.3501, 0.895, 0.1587], ["La", 0.5478, 0.6241, 0.5631], ["O", 0.4335, 0.9458, 0.6305], ["O", 0.6744, 0.0428, 0.5995], ["O", 0.4738, 0.4372, 0.0196], ["La", 0.2787, 0.4608, 0.0957], ["O", 0.4379, 0.2973, 0.6488], ["Be", 0.4266, 0.3836, 0.901], ["O", 0.1068, 0.8145, 0.2573], ["O", 0.6277, 0.2848, 0.3184], ["Be", 0.1917, 0.4076, 0.8238], ["O", 0.8396, 0.2463, 0.4184], ["Be", 0.6995, 0.7067, 0.3526], ["O", 0.2, 0.3137, 0.7316], ["O", 0.9218, 0.2208, 0.9566], ["N", 0.788, 0.6272, 0.1275], ["N", 0.6406, 0.7986, 0.2551], ["O", 0.0164, 0.6603, 0.0006], ["O", 0.2676, 0.3245, 0.525], ["O", 0.6529, 0.4069, 0.6292], ["Be", 0.8892, 0.5515, 0.3611], ["Be", 0.1345, 0.9515, 0.9537], ["Be", 0.1316, 0.5172, 0.3194], ["Be", 0.753, 0.4942, 0.6653], ["O", 0.433, 0.7646, 0.4628], ["Be", 0.2756, 0.8073, 0.0895], ["O", 0.7655, 0.5091, 0.9165], ["N", 0.2682, 0.9531, 0.4681], ["La", 0.6151, 0.6594, 0.8966], ["O", 0.3529, 0.5251, 0.6457], ["O", 0.2038, 0.828, 0.9837], ["La", 0.4337, 0.7154, 0.2645], ["La", 0.5491, 0.9543, 0.452], ["Be", 0.7512, 0.5092, 0.2048], ["O", 0.2143, 0.6287, 0.3447], ["O", 0.8769, 0.4344, 0.6682], ["Be", 0.8145, 0.5262, 0.0342], ["O", 0.4531, 0.2405, 0.9074], ["O", 0.8143, 0.4461, 0.304]]}, "run_times": ["r²SCAN and HSE06 on the channel's crystal in our DFT code (4 atoms): 11 s on 16 vCPUs (Intel Xeon).", "melt, quench and vibrations of the glass with PET-MAD, 6 runs (118 atoms): 1,017 to 1,913 s each on 4 vCPUs (AMD EPYC, Intel Xeon).", "r²SCAN relaxation of the glass in our DFT code, 6 runs (118 atoms): 192 to 790 s each on 16 vCPUs (AMD EPYC, Intel Xeon).", "levels of the glass in our DFT code, once with HSE06 and twice with dielectric-dependent PBE0, 6 runs (118 atoms): 216 to 395 s each on 16 vCPUs (AMD EPYC, Intel Xeon).", "melt and quench of the insulator on the channel with PET-MAD, 10 runs (301 atoms): 750 to 2,170 s each on 16 vCPUs (AMD EPYC, Intel Xeon).", "r²SCAN relaxation of the stack in our DFT code, 10 runs (391 atoms): 477 to 1,384 s each on 16 vCPUs (AMD EPYC, Intel Xeon)."]}